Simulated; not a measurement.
{"formula": "ZrRu", "space_group": "Pm-3m", "property": "Seebeck coefficient against doping and temperature", "of": {"carriers": "electrons"}, "method": {"name": "Boltzmann equation at a constant relaxation time, on r²SCAN's bands with spin–orbit coupling", "program": "The DFT code and BoltzTraP2 26.3.1", "known_error": "In our tests on six undoped semimetals at 300 K, it had the wrong sign in four, and missed the measured coefficients by 9 to 177 μV/K. In later tests with the DFT code on ScAs and WSi₂, whose bands overlap by over 1 eV, it had the right signs, and missed their small coefficients by up to 7 μV/K. Our only test on a doped crystal whose bands overlap by over 0.1 eV in r²SCAN was Cu₃SbSe₄, which is really a semiconductor, and there it missed measured coefficients by up to 340 μV/K."}, "notes": ["Each mass is that of one parabolic band with as many electrons and the same conductivity or Seebeck coefficient. Those are of the electrons alone, and count the undoped crystal's own among them.", "While one sign of carrier conducts, the coefficient depends on how the relaxation time changes with energy, and not on its length. The second set of values has scattering in proportion to the density of states, which in doped crystals missed measurements by more, nearly always falling short, and sometimes had the wrong sign. Among undoped semimetals it had the measured sign in CoSi, NbP, NbAs, TaAs and ScAs, but on r²SCAN's bands not in Fe₂VAl.", "Doping only moves the Fermi level in the static crystal's bands, which is crude at 10²¹ per cm³. Phonon drag and polarons are left out, and whether the crystal can be so doped or so heated isn't calculated."], "caution": "Some of these results are doubtful; see the notes after them.", "values": {"net_doping_per_cm3": [1e+18, 1e+19, 1e+20, 1e+21], "seebeck_coefficient_microvolt_per_K": {"300 K": [4, 4, 4, 3], "600 K": [7, 7, 7, 4], "900 K": [8, 8, 8, 4]}, "seebeck_coefficient_with_scattering_by_density_of_states_microvolt_per_K": {"300 K": [4, 4, 4, 3], "600 K": [10, 10, 10, 15], "900 K": [17, 17, 18, 23]}, "conductivity_over_relaxation_time_1e18_per_ohm_m_s": {"300 K": [460, 460, 460, 440], "600 K": [470, 470, 460, 450], "900 K": [470, 470, 470, 460]}, "undoped_seebeck_coefficient_microvolt_per_K": {"300 K": 4, "600 K": 7, "900 K": 8}, "undoped_seebeck_coefficient_with_scattering_by_density_of_states_microvolt_per_K": {"300 K": 4, "600 K": 10, "900 K": 17}, "undoped_conductivity_over_relaxation_time_1e18_per_ohm_m_s": {"300 K": 460, "600 K": 470, "900 K": 470}, "undoped_carriers_of_each_sign_per_cm3": {"300 K": 3.2e+21, "600 K": 3.3e+21, "900 K": 3.3e+21}, "fermi_level_above_the_conduction_band_bottom_eV": {"300 K": [1.05, 1.05, 1.05, 1.12], "600 K": [1.05, 1.05, 1.05, 1.12], "900 K": [1.04, 1.04, 1.05, 1.11]}, "conductivity_mass_in_electron_masses": {"300 K": [0.5, 0.5, 0.5, 0.52], "600 K": [0.51, 0.51, 0.51, 0.53], "900 K": [0.51, 0.51, 0.51, 0.53]}, "seebeck_mass_in_electron_masses": {"300 K": [0.76, 0.76, 0.77, 0.86], "600 K": [0.83, 0.83, 0.84, 0.98], "900 K": [0.92, 0.92, 0.93, 1.1]}, "overlap_of_these_bands_eV": 1.77}, "structure": {"cell": {"a": 3.259}, "sites": [["Zr", "1a", 0, 0, 0], ["Ru", "1b", 0.5, 0.5, 0.5]], "relaxed_in": "r²SCAN", "starting_structure": "a measured one from the Crystallography Open Database"}, "ground_state": {"method": "r²SCAN", "program": "dft", "energy_above_hull_meV_per_atom": 0, "magnetic_order": "none"}, "notes_on_the_results": {"notes": ["The undoped crystal's own electrons and holes change the coefficient by 10 μV/K or more up to 10²¹ per cm³ at 300 K, up to 10²¹ at 600 K and up to 10²¹ at 900 K, and the second set's often at heavier doping and lower temperature too. Those values, of which some even have their sign reversed, hang on the overlap, and on giving electrons and holes the same relaxation time. HSE06 gives these bands no gap.", "The bands have an overlap of 1.77 eV, against an overlap of 1.77 eV without spin–orbit coupling. A narrow gap or an overlap can change much with the method, and these results with it.", "Within 0.3 eV of their bottom, the conduction bands have minima at X (3 valleys). Valleys with a barrier of under 15 meV between them count as one.", "BoltzTraP2 interpolated the bands from 766 k-points that symmetry leaves distinct, and misses further points in and around the overlap by about 3 meV.", "If the real crystal has a gap, even HSE06 may leave it too narrow or closed, since the structure was relaxed without one, which can move the bonds that set it.", "The undoped values hang on the overlap, and the coefficient above all on the assumption that electrons and holes have the same relaxation time.", "No doping that was calculated gives the coefficient the carriers' own sign, so they have no power factor."]}, "run_times": {"this_property": ["r²SCAN+SOC single point with band energies, 4 runs (2 atoms, 1,458 k-points): from 10 s (bands at 55 k-points) to 16 s (bands at 241 k-points) on 4 vCPUs (AMD EPYC), summing to 54 s.", "BoltzTraP2, band interpolation and Boltzmann transport (2 atoms, 7 bands, 766 irreducible k-points): 69 s on 4 vCPUs (AMD EPYC).", "BoltzTraP2, band interpolation and search for valleys (2 atoms, 7 bands, 766 irreducible k-points): 59 s on 4 vCPUs (AMD EPYC).", "Together these used 12 vCPU-minutes."]}}